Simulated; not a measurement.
{"formula": "CaGe2O5", "space_group": "Pbam", "property": "Bader charges", "method": {"name": "r²SCAN, with Bader's analysis of the density", "program": "our DFT code", "known_error": "In our tests on over 100 crystals, our DFT code's and VASP's mean charges of an element differed by 0.01 e in the median, and by about 0.3 e at most, in perchlorates, where our DFT code's match a calculation with all the electrons."}, "notes": ["A Bader charge is not an oxidation state: in a salt it's usually smaller, and in an alloy it also counts how the atoms share the space.", "Our own script averages the atoms' charges, and gives any maximum of the density on a bond between two like atoms of a non-metal or metalloid to those atoms.", "The remaining notes are on the crystal's structure and ground state.", "The measured crystal that matches it was made under high pressure, and may be only metastable at normal pressure.", "The gap in r²SCAN is typically 20 to 30% too narrow, by our tests."], "values": {"mean_charges_e": {"Ca": 1.62, "Ge": 2.52, "O": -1.33}, "mean_basin_volumes_Å3": {"Ca": 11.1, "Ge": 6.6, "O": 12.5}}, "structure": {"cell": {"a": 7.315, "b": 8.293, "c": 5.722}, "sites": [["Ca", "4g", 0.1352, 0.3337, 0], ["Ge", "4e", 0, 0, 0.2466], ["Ge", "4h", 0.1086, 0.6458, 0.5], ["O", "4f", 0, 0.5, 0.2918], ["O", "4g", 0.1573, 0.0552, 0], ["O", "4h", 0.1567, 0.072, 0.5], ["O", "8i", 0.1057, 0.7926, 0.2602]], "relaxed_in": "r²SCAN", "starting_structure": "a measured one from the Crystallography Open Database"}, "ground_state": {"method": "r²SCAN", "program": "our DFT code", "energy_above_hull_meV_per_atom": 0, "magnetic_order": "none"}, "run_times": {"this_property": ["Our DFT code, r²SCAN single point with Bader charges (32 atoms, 120 k-points): 13 s on 16 vCPUs (AMD EPYC)."]}}